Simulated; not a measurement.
{"compound": "AsI3", "formula": "AsI3", "g_per_mol": 455.6, "smiles": "I[As](I)I", "crystal": "The start is a measured structure (Trotter, 1965, Zeitschrift fur Kristallographie 121 81; COD 9008097). As it's used here, it's in R-3 and is made of molecules, with 2 AsI3 in a primitive cell.", "method": "Plane-wave PAW DFT in VASP 6.6.1, at 520 eV, without spin–orbit coupling. rev-vdW-DF2 relaxed the crystal, with its cell and in its starting symmetry unless a mode at Γ proved clearly unstable, and the free molecule. r²SCAN-D4, r²SCAN+rVV10 and, in all but the dearest crystals, PBE0-D4 are single points on those structures. The compound is taken to stay this crystal and to evaporate whole: melting, other crystal forms, the loss of a ligand and decomposition weren't calculated, so a value doesn't show that it can be sublimed. Each molecule is in a cube that keeps it over 9 Å from its images, with a dipole correction. The crystal's k-mesh is 2×2×2 for its energies, in a primitive cell of 7.2×7.2×7.9 Å. PBE0's exact exchange is cut off at 7 Å in both phases. No larger or smaller molecule was tried in the vapour. Every method shares rev-vdW-DF2's harmonic vibrations. The crystal has no thermal expansion or disorder, which overstates the entropy of sublimation and the pressure. The gas is ideal, with one conformer and any mirror image. Above its melting point the real pressure is the liquid's, which is lower. The vibrations come from finite differences, of 0.015 Å in the gas and 0.015 Å in the crystal, in a cell of 64 atoms at one k-point, with Phonopy and no dipole–dipole correction. Imaginary modes count as real, and none as under 8 cm⁻¹.", "known_errors": ["In a check against measurements, rev-vdW-DF2 met our marks for enthalpies and temperatures, but missed our mark for changes between like compounds. They're mostly halides, carbonyls, cyclopentadienyls and β-diketonates, with no amide or alkoxide. Some vibrations, single points and gases' shapes were redone after its first scores.", "On 69 measured crystals the enthalpy's mean error was 13% in rev-vdW-DF2, 13% in r²SCAN-D4, 19% in r²SCAN+rVV10 and 11% in PBE0-D4, with biases of +8%, +3%, +17% and +3%. Part of that is the measurements', as two of one compound differ by 13% on average, in the 39 that have several. In rev-vdW-DF2 the change between 92 like pairs was off by 14 kJ/mol (81% of its mean size), with the right sign in 40 of the 53 changes of 10 kJ/mol or more.", "On 29, the kelvins at which a measured pressure is reached were off by 8%, 12%, 8% and 12%, in that order of methods, and the pressures by a mean 1.0, 1.6, 1.0 and 1.7 powers of ten. For the 16 metal-organics, hypothetical packings included, log10 of the calculated pressure over the measured one averaged +1.2, +1.9, +0.1 and +2.4, and 9 M(acac)3's entropies of sublimation were 12 to 20% too high, which r²SCAN+rVV10's high enthalpies offset.", "Hypothetical packings were off by 24% in 25 enthalpies and 15% in 6 temperatures, in rev-vdW-DF2. The worst temperature, ZrBr4's, was off by -44%.", "A second DFT program, our DFT code, repeated 44 early crystals' static energies on the same structures. It differed by a mean 1.5% in r²SCAN+rVV10, but was always lower in rev-vdW-DF2: by 4 to 7% for compounds with carbon, and by up to 18% for halides.", "In small crystals, 680 eV (six tested) or finer grids (five) moved the static energies by 0.6% at most. Another 3 Å on the least vacuum and the mesh's least repeat (eleven) moved them by up to 0.3%, or 2% in SbI3. A larger cell for the vibrations moved six crystals' entropies by up to 1.6%, and their lowest optical modes by up to 7%, but in 39 whose first cell had forces of over 0.04 eV/Å it moved the entropy by up to 6%, and in 17 of those a low mode by 10 to 58%. ", "For a random 30 early molecules of over 35 atoms, a longer search of the gas's shapes, from another seed, gained at most 0.6 kJ/mol (0.3% of the static energy). "], "spin": {"net_unpaired_electrons": "0", "about": "No other spin of the crystal's own molecule was calculated."}, "sublimation": [{"change": "AsI3, crystal → AsI3, gas", "static_energy_kJ_per_mol": {"rev-vdW-DF2": 117.5, "r²SCAN-D4": 80.5, "r²SCAN+rVV10": 94.6, "PBE0-D4": 103.2, "range": "37.0 kJ/mol, 37% of their mean size"}, "enthalpy_at_298_K_kJ_per_mol": {"rev-vdW-DF2": 112.7, "r²SCAN-D4": 75.7, "r²SCAN+rVV10": 89.8, "PBE0-D4": 98.4, "range": "37.0 kJ/mol, 39% of their mean size"}, "entropy_at_298_K_and_1_bar_J_per_mol_K": 189, "zero_point_change_kJ_per_mol": -1.0}], "vapour_pressure_over_the_crystal": {"°C": [25, 150, 200, 250], "log10_Pa": {"rev-vdW-DF2": [-4.9, 0.9, 2.4, 3.5], "r²SCAN-D4": [1.6, 5.5, 6.4, 7.2], "r²SCAN+rVV10": [-0.9, 3.7, 4.9, 5.8], "PBE0-D4": [-2.4, 2.7, 3.9, 4.9], "range": [6.5, 4.6, 4.0, 3.7]}, "K_at_which_it_is_133_Pa_(1_Torr)": {"rev-vdW-DF2": 464, "r²SCAN-D4": 310, "r²SCAN+rVV10": 368, "PBE0-D4": 404, "range": "154 K, 40% of their mean size"}}, "parts_of_the_first_static_energy_kJ_per_mol": {"parting_the_rigid_molecules_in_rev-vdW-DF2": 204.7, "their_relaxing_in_the_gas_in_rev-vdW-DF2": -87.2, "the_D4_term_of_r²SCAN-D4": 42.1, "the_D4_term_of_PBE0-D4": 106.9}, "in_rev-vdW-DF2": {"mean_bonds_Å": {"measured": {"As–I": 2.556}, "relaxed_crystal": {"As–I": 2.846}, "gas": {"As–I": 2.589}}, "crystal": {"density_g_per_cm3": 5.036, "short_contacts_between_molecules_Å": {"I···As": 2.92, "I···I": 4.02, "As···As": 4.14}, "lowest_optical_modes_at_Γ_cm-1": "42 42 48 51 63 65 65 67 76 76 95 95", "space_group": "R-3", "hall_symbol": "-R 3", "cell_Å_and_degrees": [7.164, 7.164, 20.282, 90.0, 90.0, 120.0], "fractional_sites": "I 0.9890 0.3204 0.2493; As 0.0000 0.0000 0.1692"}, "gas": {"AsI3": {"search": "The learned potential OrbMol-v2 relaxed 8 shaken starts, with any groups turned, and no other isomer tried. DFT relaxed the shape that it has in the crystal's start, and the potential's lowest. They ended within 0.3 kJ/mol.", "dipole_D": 0.75, "symmetry_within_0.3_Å": {"symmetry_number": 3}, "lowest_modes_cm-1": "60 60 84 216 218 218", "structure_Å": "I 0.850 -1.139 1.851; I 1.114 1.893 -0.789; I -1.585 -1.045 -1.358; As -0.641 0.492 0.501"}}}, "doubts": ["Some of these results are doubtful; see the notes after them."], "notes_on_the_results": {"doubts": ["In the relaxed crystal As–I is over 4% from the measured length, so the spin, the functional or the measured structure may be wrong.", "In the gas As–I is over 6% from the crystal's length, so the molecule's own bonding changes as it leaves."]}, "run_times": ["r²SCAN single point on a molecule, to choose its spin, in VASP (4 atoms): 34 s on 16 vCPUs (AMD EPYC).", "rev-vdW-DF2 relaxation of a crystal and its cell in VASP (8 atoms): 150 s on 16 vCPUs (AMD EPYC).", "rev-vdW-DF2 force constants of a crystal by finite differences in VASP (64 atoms): 1,697 s on 16 vCPUs (Intel Xeon).", "phonons and free energies from the force constants, in Phonopy (8 atoms): 2 s on 4 vCPUs (Intel Xeon).", "single points on a crystal, up to r²SCAN+rVV10, in VASP (8 atoms): 76 s on 16 vCPUs (Intel Xeon).", "single points on a crystal, up to PBE0, in VASP (8 atoms): 101 s on 16 vCPUs (AMD EPYC).", "rev-vdW-DF2 single point on a molecule in its crystal's shape, in VASP (4 atoms): 67 s on 16 vCPUs (Intel Xeon).", "a search of a molecule's shapes, with the learned potential OrbMol-v2 (4 atoms): 24 s on 8 vCPUs (Intel Xeon).", "rev-vdW-DF2 relaxation of a molecule in VASP, 2 runs (4 atoms): 90 to 104 s each on 16 vCPUs (AMD EPYC).", "rev-vdW-DF2 force constants of a molecule by finite differences in VASP (4 atoms): 353 s on 16 vCPUs (AMD EPYC).", "single points on a molecule, up to r²SCAN+rVV10, in VASP (4 atoms): 129 s on 16 vCPUs (AMD EPYC).", "single points on a molecule, up to PBE0, in VASP (4 atoms): 60 s on 16 vCPUs (AMD EPYC)."]}